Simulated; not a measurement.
{"formula": "Na5NbO5", "space_group": "C2/c", "property": "infrared spectrum", "method": {"name": "r²SCAN, from the harmonic vibrations at Γ and the Born charges", "program": "dft", "known_error": "In our tests of r²SCAN on 200 measured infrared and Raman lines of 41 crystals, half of the frequencies were within 1.6% and nine in ten within 7%, soft ones worst, but no intensity was compared with a measurement."}, "notes": ["By symmetry, the optical modes are 15Ag + 18Bg, seen in Raman spectra alone; and 14Au + 16Bu, seen in infrared spectra alone.", "Only a few kinds of bond are examined in naming a mode's motion, so it may also stretch others.", "The lines are at their harmonic, transverse frequencies. Stability away from Γ wasn't calculated. Intensities are areas, averaged over directions and for a mole of the formula as it's written. A relative one has the largest as 100, and is null where symmetry forbids the line. Brackets give the direction of the field that is absorbed. Only the main shares of the kinetic energy are given.", "The remaining notes are on the crystal's structure and ground state.", "In a wide-gap oxide of Ti, V, Nb, Ta, Mo or W, the gap in r²SCAN is typically 0 to 15% below the measured edge of absorption, by our tests."], "caution": "The crystal's structure or ground state is in some doubt; see the notes after the results.", "values": {"infrared_active_lines": 30, "strongest_line_cm-1": 601, "its_intensity_km_per_mol": 1064, "total_intensity_km_per_mol": 5378, "highest_polar_longitudinal_frequency_cm-1": 751, "lines": [{"frequency_cm-1": 90, "symmetry": "Bg", "relative_intensity": null, "raman_active": true, "kinetic_energy": "O 54%, Na 33%"}, {"frequency_cm-1": 101, "symmetry": "Bg", "relative_intensity": null, "raman_active": true, "kinetic_energy": "Nb 42%, O 32%, Na 25%", "motion": "shifts NbO₅ groups"}, {"frequency_cm-1": 111, "symmetry": "Ag", "relative_intensity": null, "raman_active": true, "kinetic_energy": "Na 35%, Nb 34%, O 31%", "motion": "shifts NbO₅ groups"}, {"frequency_cm-1": 123, "symmetry": "Au (∥ b)", "relative_intensity": 0, "raman_active": false, "kinetic_energy": "Na 92%"}, {"frequency_cm-1": 127, "symmetry": "Bu (⊥ b)", "relative_intensity": 0, "raman_active": false, "kinetic_energy": "Na 82%, O 17%"}, {"frequency_cm-1": 128, "symmetry": "Ag", "relative_intensity": null, "raman_active": true, "kinetic_energy": "Na 71%, O 16%"}, {"frequency_cm-1": 130, "symmetry": "Bg", "relative_intensity": null, "raman_active": true, "kinetic_energy": "Na 49%, Nb 31%, O 20%"}, {"frequency_cm-1": 131, "symmetry": "Bu (⊥ b)", "relative_intensity": 3, "raman_active": false, "kinetic_energy": "O 56%, Na 43%"}, {"frequency_cm-1": 143, "symmetry": "Ag", "relative_intensity": null, "raman_active": true, "kinetic_energy": "Na 84%, O 16%"}, {"frequency_cm-1": 153, "symmetry": "Au (∥ b)", "relative_intensity": 6, "raman_active": false, "kinetic_energy": "Na 74%, O 25%"}, {"frequency_cm-1": 157, "symmetry": "Bu (⊥ b)", "relative_intensity": 6, "raman_active": false, "kinetic_energy": "Na 78%"}, {"frequency_cm-1": 162, "symmetry": "Bg", "relative_intensity": null, "raman_active": true, "kinetic_energy": "Na 73%, Nb 16%"}, {"frequency_cm-1": 172, "symmetry": "Au (∥ b)", "relative_intensity": 5, "raman_active": false, "kinetic_energy": "Na 88%"}, {"frequency_cm-1": 173, "symmetry": "Bg", "relative_intensity": null, "raman_active": true, "kinetic_energy": "Na 88%"}, {"frequency_cm-1": 185, "symmetry": "Ag", "relative_intensity": null, "raman_active": true, "kinetic_energy": "Na 87%"}, {"frequency_cm-1": 192, "symmetry": "Ag", "relative_intensity": null, "raman_active": true, "kinetic_energy": "Na 79%, O 19%"}, {"frequency_cm-1": 199, "symmetry": "Bu (⊥ b)", "relative_intensity": 5, "raman_active": false, "kinetic_energy": "Na 75%"}, {"frequency_cm-1": 199, "symmetry": "Au (∥ b)", "relative_intensity": 4, "raman_active": false, "kinetic_energy": "Na 86%"}, {"frequency_cm-1": 208, "symmetry": "Bg", "relative_intensity": null, "raman_active": true, "kinetic_energy": "Na 66%, O 25%"}, {"frequency_cm-1": 213, "symmetry": "Au (∥ b)", "relative_intensity": 0, "raman_active": false, "kinetic_energy": "Na 62%, O 37%"}, {"frequency_cm-1": 214, "symmetry": "Bu (⊥ b)", "relative_intensity": 4, "raman_active": false, "kinetic_energy": "O 50%, Na 48%"}, {"frequency_cm-1": 218, "symmetry": "Ag", "relative_intensity": null, "raman_active": true, "kinetic_energy": "Na 86%"}, {"frequency_cm-1": 222, "symmetry": "Bg", "relative_intensity": null, "raman_active": true, "kinetic_energy": "Na 91%"}, {"frequency_cm-1": 225, "symmetry": "Au (∥ b)", "relative_intensity": 0, "raman_active": false, "kinetic_energy": "Na 88%"}, {"frequency_cm-1": 228, "symmetry": "Bu (⊥ b)", "relative_intensity": 3, "raman_active": false, "kinetic_energy": "Na 88%"}, {"frequency_cm-1": 232, "symmetry": "Bg", "relative_intensity": null, "raman_active": true, "kinetic_energy": "Na 75%"}, {"frequency_cm-1": 245, "symmetry": "Ag", "relative_intensity": null, "raman_active": true, "kinetic_energy": "Na 62%, O 38%"}, {"frequency_cm-1": 246, "symmetry": "Bg", "relative_intensity": null, "raman_active": true, "kinetic_energy": "O 56%, Na 42%"}, {"frequency_cm-1": 250, "symmetry": "Bu (⊥ b)", "relative_intensity": 4, "raman_active": false, "kinetic_energy": "Na 72%, Nb 16%"}, {"frequency_cm-1": 268, "symmetry": "Bg", "relative_intensity": null, "raman_active": true, "kinetic_energy": "Na 65%, O 35%"}, {"frequency_cm-1": 269, "symmetry": "Bu (⊥ b)", "relative_intensity": 14, "raman_active": false, "kinetic_energy": "Na 64%, O 27%"}, {"frequency_cm-1": 269, "symmetry": "Au (∥ b)", "relative_intensity": 11, "raman_active": false, "kinetic_energy": "Na 64%, O 27%"}, {"frequency_cm-1": 271, "symmetry": "Ag", "relative_intensity": null, "raman_active": true, "kinetic_energy": "Na 74%, O 26%"}, {"frequency_cm-1": 275, "symmetry": "Au (∥ b)", "relative_intensity": 1, "raman_active": false, "kinetic_energy": "Na 64%, O 36%"}, {"frequency_cm-1": 280, "symmetry": "Bg", "relative_intensity": null, "raman_active": true, "kinetic_energy": "Na 63%, O 33%"}, {"frequency_cm-1": 284, "symmetry": "Ag", "relative_intensity": null, "raman_active": true, "kinetic_energy": "Na 71%, O 22%"}, {"frequency_cm-1": 285, "symmetry": "Bu (⊥ b)", "relative_intensity": 6, "raman_active": false, "kinetic_energy": "Na 57%, O 38%"}, {"frequency_cm-1": 307, "symmetry": "Au (∥ b)", "relative_intensity": 0, "raman_active": false, "kinetic_energy": "O 72%, Na 28%", "motion": "turns NbO₅ groups"}, {"frequency_cm-1": 307, "symmetry": "Bg", "relative_intensity": null, "raman_active": true, "kinetic_energy": "Na 75%, O 18%"}, {"frequency_cm-1": 309, "symmetry": "Ag", "relative_intensity": null, "raman_active": true, "kinetic_energy": "O 54%, Na 46%"}, {"frequency_cm-1": 310, "symmetry": "Bu (⊥ b)", "relative_intensity": 35, "raman_active": false, "kinetic_energy": "Na 69%, O 29%"}, {"frequency_cm-1": 332, "symmetry": "Bu (⊥ b)", "relative_intensity": 4, "raman_active": false, "kinetic_energy": "O 88%", "motion": "bends NbO₅ groups"}, {"frequency_cm-1": 348, "symmetry": "Bg", "relative_intensity": null, "raman_active": true, "kinetic_energy": "O 65%, Na 30%", "motion": "bends NbO₅ groups"}, {"frequency_cm-1": 356, "symmetry": "Au (∥ b)", "relative_intensity": 22, "raman_active": false, "kinetic_energy": "O 79%, Nb 15%", "motion": "bends NbO₅ groups"}, {"frequency_cm-1": 377, "symmetry": "Bu (⊥ b)", "relative_intensity": 57, "raman_active": false, "kinetic_energy": "O 57%, Nb 27%, Na 16%", "motion": "bends NbO₅ groups"}, {"frequency_cm-1": 380, "symmetry": "Ag", "relative_intensity": null, "raman_active": true, "kinetic_energy": "O 84%", "motion": "bends NbO₅ groups"}, {"frequency_cm-1": 380, "symmetry": "Bg", "relative_intensity": null, "raman_active": true, "kinetic_energy": "O 84%", "motion": "bends NbO₅ groups"}, {"frequency_cm-1": 395, "symmetry": "Bu (⊥ b)", "relative_intensity": 47, "raman_active": false, "kinetic_energy": "O 83%", "motion": "bends NbO₅ groups"}, {"frequency_cm-1": 405, "symmetry": "Bu (⊥ b)", "relative_intensity": 30, "raman_active": false, "kinetic_energy": "O 87%", "motion": "bends NbO₅ groups"}, {"frequency_cm-1": 407, "symmetry": "Bg", "relative_intensity": null, "raman_active": true, "kinetic_energy": "O 85%", "motion": "bends NbO₅ groups"}, {"frequency_cm-1": 442, "symmetry": "Bg", "relative_intensity": null, "raman_active": true, "kinetic_energy": "O 91%", "motion": "bends NbO₅ groups"}, {"frequency_cm-1": 468, "symmetry": "Ag", "relative_intensity": null, "raman_active": true, "kinetic_energy": "O 99%", "motion": "bends NbO₅ groups"}, {"frequency_cm-1": 475, "symmetry": "Bu (⊥ b)", "relative_intensity": 57, "raman_active": false, "kinetic_energy": "O 94%", "motion": "stretches Nb–O antisymmetrically"}, {"frequency_cm-1": 484, "symmetry": "Au (∥ b)", "relative_intensity": 3, "raman_active": false, "kinetic_energy": "O 94%", "motion": "bends NbO₅ groups"}, {"frequency_cm-1": 510, "symmetry": "Ag", "relative_intensity": null, "raman_active": true, "kinetic_energy": "O 99%", "motion": "stretches Nb–O antisymmetrically"}, {"frequency_cm-1": 513, "symmetry": "Au (∥ b)", "relative_intensity": 1, "raman_active": false, "kinetic_energy": "O 97%", "motion": "stretches Nb–O antisymmetrically"}, {"frequency_cm-1": 515, "symmetry": "Bg", "relative_intensity": null, "raman_active": true, "kinetic_energy": "O 82%, Nb 16%", "motion": "stretches Nb–O antisymmetrically"}, {"frequency_cm-1": 601, "symmetry": "Bu (⊥ b)", "relative_intensity": 100, "raman_active": false, "kinetic_energy": "O 79%, Nb 20%", "motion": "stretches Nb–O antisymmetrically"}, {"frequency_cm-1": 642, "symmetry": "Ag", "relative_intensity": null, "raman_active": true, "kinetic_energy": "O 80%, Nb 20%", "motion": "stretches Nb–O antisymmetrically"}, {"frequency_cm-1": 656, "symmetry": "Au (∥ b)", "relative_intensity": 73, "raman_active": false, "kinetic_energy": "O 80%, Nb 19%", "motion": "stretches Nb–O antisymmetrically"}, {"frequency_cm-1": 688, "symmetry": "Bg", "relative_intensity": null, "raman_active": true, "kinetic_energy": "O 80%, Nb 19%", "motion": "stretches Nb–O antisymmetrically"}, {"frequency_cm-1": 738, "symmetry": "Au (∥ b)", "relative_intensity": 2, "raman_active": false, "kinetic_energy": "O 99%", "motion": "stretches Nb–O symmetrically"}, {"frequency_cm-1": 742, "symmetry": "Ag", "relative_intensity": null, "raman_active": true, "kinetic_energy": "O 100%", "motion": "stretches Nb–O symmetrically"}]}, "structure": {"cell": {"a": 6.268, "b": 10.183, "c": 9.991, "beta": 106.73}, "sites": [["Na", "4e", 0, 0.1689, 0.25], ["Na", "8f", 0.1656, 0.3416, 0.0783], ["Na", "8f", 0.1707, 0.1147, 0.5498], ["Nb", "4e", 0, 0.5918, 0.25], ["O", "4e", 0, 0.406, 0.25], ["O", "8f", 0.132, 0.3295, 0.6182], ["O", "8f", 0.2027, 0.1072, 0.1044]], "relaxed_in": "r²SCAN", "starting_structure": "a measured one from the Crystallography Open Database"}, "ground_state": {"method": "r²SCAN", "program": "dft", "energy_above_hull_meV_per_atom": 0, "magnetic_order": "none"}, "notes_on_the_results": {"notes": ["The Born charges, as means over directions and each element's atoms, are 1.03 for Na, 4.30 for Nb and −1.89 for O. A line's dipole needn't follow from the mean Born charges, since their principal values run from 0.74 to 1.26 for Na, from 3.15 to 5.65 for Nb and from −3.35 to −0.97 for O.", "The remaining notes are on the crystal's structure and ground state.", "Learned potentials relaxed some other structures of this formula and put them higher, and DFT didn't calculate them, so one may still be lower."]}, "run_times": {"this_property": ["r²SCAN DFPT Γ-point phonons, permittivity and Born charges with their ground state (22 atoms, 45 k-points, further k-points of its own for the field's response): 50 s on 16 vCPUs (AMD EPYC)."]}}